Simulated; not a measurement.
{"formula": "La4YSn3", "space_group": "I4/mcm", "property": "magnetic moments under pressure", "method": {"name": "r²SCAN, from cells of slightly less and more volume with the shape and atoms relaxed, at 0 K", "program": "dft", "known_error": "In our tests of r²SCAN on three strongly magnetic metals, the net moment's fall with pressure was within 12% of the measured one in two of them, but three times too small in YFe₂, and in 29 crystals whose d ln m/d ln V was 1 or more, another meta-GGA found no magnetic order in half, and typically differed by a factor of two in the rest."}, "notes": ["The values leave out spin–orbit coupling.", "The remaining notes are on the crystal's structure and ground state.", "r²SCAN can give a metal moments that are too large, or that the real one lacks, and can choose the wrong order."], "caution": "Some of these results are doubtful; see the notes after them.", "values": {"log_moment_slope_with_log_volume": null, "hydrostatic_bulk_modulus_GPa": 47.3}, "structure": {"cell": {"a": 12.634, "c": 6.401}, "sites": [["La", "16k", 0.0872, 0.2201, 0], ["Y", "4b", 0, 0.5, 0.25], ["Sn", "4a", 0, 0, 0.25], ["Sn", "8h", 0.1544, 0.6544, 0]], "relaxed_in": "r²SCAN", "starting_structure": "a guess, made by putting other elements into another crystal's structure, and relaxing or resizing it with learned potentials"}, "ground_state": {"method": "r²SCAN", "program": "dft", "energy_above_hull_meV_per_atom": 0, "magnetic_order": "ferromagnetic", "kind_of_order_is_decided_in_this_method": false}, "notes_on_the_results": {"notes": ["With 2% less and more volume (steps of 0.02 in ln V), and the shape and atoms relaxed, in the same magnetic order, the pressure changes by +1.00 and −0.89 GPa, which is a bulk modulus of 47.3 GPa. Each 1% of volume changes a by 0.26% and c by 0.49%.", "The integral of the spin density's size, which is 0.25 μB per atom, changes by −0.65% when squeezed and by +2.69% when stretched. Those make no single slope, as where the spin state changes. The squeezed side alone gives a d ln m/d ln V of 0.33 and the stretched side 1.34, and neither counts as a result.", "The remaining notes are on the crystal's structure and ground state.", "The magnetic order is undecided, since the lowest states are too close to rank with confidence."]}, "run_times": {"this_property": ["r²SCAN relaxation in a fixed cell, 5 runs (16 atoms, 180 k-points, spin-polarised): from 54 s (2 steps) to 1.8 min (4 steps) on 16 vCPUs (AMD EPYC), summing to 6.7 min."]}}